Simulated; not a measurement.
{"formula": "Sc2Fe3Ga4", "space_group": "Fmmm", "property": "magnetocrystalline anisotropy and orbital moments", "method": {"name": "r²SCAN with spin–orbit coupling, in the projected form, by second variation, summed by tetrahedra, without the spins' canting", "program": "dft", "known_error": "On 20 ferromagnetic metals in our tests, given their measured structures and orders, it had the measured easy direction for 16 and the anisotropy constant within a factor of two for 10, but another order can reverse its sign. r²SCAN has no unique form for spins that can tilt. On 60 random magnets with small cells, in the DFT code but with smearing, older PAW data and coarser k-meshes, the spin–orbit part in its multicollinear form, which we trust less, differed from the projected form's by a median of 21%, and had the other sign for 6."}, "notes": ["The anisotropy field is 2K/M, the magnetic hardness is √(K/μ₀M²), and the bound on the energy product is for a coercivity as large as that field.", "The anisotropy is for 0 K, and includes the dipolar energy. We haven't tested the orbital moments against measurements.", "An element's sites are numbered as they come in the structure.", "The remaining notes are on the crystal's structure and ground state.", "r²SCAN puts the magnetic metals Cr, Fe and Co too low in energy beside many of their compounds, so one that has been made can seem unstable, most of all where that element is among its competing phases.", "r²SCAN can give a metal moments that are too large, or that the real one lacks, and can choose the wrong order."], "values": {"anisotropy_constant_MJ_per_m3": 0.2, "anisotropy_energy_meV_per_magnetic_atom": 0.057, "easy_axis": "c", "hard_axis": "a", "direction_is_clear_of_the_k_point_error": true, "anisotropy_field_T": 1.2, "magnetic_hardness_parameter": 1.16, "bound_on_the_energy_product_kJ_per_m3": 37, "spin_magnetisation_T": 0.43, "orbital_moments_μB": {"spins along c": {"Sc": -0.005, "Fe1": 0.049, "Fe2": 0.05}, "spins along b": {"Sc": -0.007, "Fe1": 0.05, "Fe2": 0.05}}}, "structure": {"cell": {"a": 5.084, "b": 8.693, "c": 12.535}, "sites": [["Sc", "8i", 0, 0, 0.3773], ["Fe", "4a", 0, 0, 0], ["Fe", "8e", 0.25, 0.25, 0], ["Ga", "16m", 0, 0.1684, 0.1657]], "relaxed_in": "r²SCAN", "starting_structure": "a calculated one from the Alexandria database"}, "ground_state": {"method": "r²SCAN", "program": "dft", "energy_above_hull_meV_per_atom": 61, "magnetic_order": "ferromagnetic"}, "notes_on_the_results": {"notes": ["Spin–orbit coupling is added to the collinear state by second variation. In r²SCAN the spin moments within atomic spheres are Sc −0.44, Fe1 2.57, Fe2 2.29, Ga −0.05 μB. The magnetic atoms are taken to be those of Fe1 and Fe2.", "The easiest direction is c. Spins along b cost 0.057 meV per magnetic atom more, and along a, the hardest, 0.072. The barrier between the first two is K = 0.197 MJ/m³, to within about 0.012 from the k-points and how they are summed.", "In meV per magnetic atom, the energy along b less that along c is made of +0.115 from spin–orbit coupling in second variation with smearing, +0.000 from removing the smearing and −0.058 from the dipolar fields between the atoms (without a sample's shape). Half the change in each element's spin–orbit energy is Sc −0.005, Fe +0.125, Ga −0.007. That splits what two elements cause together equally between them, and would add up to the first part if second order were exact.", "Orbital moments are means over a site's atoms, projected on orthogonalised (Löwdin) atomic orbitals, in second variation, and positive where parallel to the atom's spin.", "The dipolar part is summed over the spin density of the run without spin–orbit coupling. It leaves out each atom's field on itself, taking an atom to be all the points that lie nearest to it. With touching spheres as the atoms, it would be −0.055 meV per magnetic atom, in place of −0.058.", "In its projected form, r²SCAN sees the spin density only along the direction that is being tested, so a tilt of the spins away from that direction has no exchange field. Symmetry lets the spins cant when they lie along some of these directions. The projected form leaves out the energy of that canting, which can exceed the whole anisotropy, and reverse its sign.", "The finest k-mesh has 2,592 points. The directions' energies are summed on it by tetrahedra, which have no smearing but converge more slowly with the k-mesh. The density, the spin and orbital moments and the elements' shares have a Gaussian smearing of 0.1 eV. The PAW data and the cutoff, of 561 eV, are the defaults of the DFT code."]}, "run_times": {"this_property": ["r²SCAN single point (9 atoms, 324 k-points, spin-polarised): 24 s on 4 vCPUs (Intel Xeon).", "NumPy and SciPy, dipolar sum over the spin density: 4 s on 4 vCPUs (Intel Xeon).", "r²SCAN single point with force-theorem magnetic anisotropy, continued from the converged state (9 atoms, 324 k-points, 2,592-point k-mesh for the non-self-consistent bands, spin-polarised): 4.0 min on 4 vCPUs (Intel Xeon).", "Together these used 18 vCPU-minutes."]}}